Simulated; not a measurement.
{"formula": "Ca8Mg", "space_group": "I4/mmm", "property": "electric field gradients and quadrupole couplings", "method": {"name": "r²SCAN", "program": "dft", "known_error": "In our tests on 74 crystals, 83 quadrupole couplings of various elements lay typically 10% from the measured ones, and within 25% four times in five, though small ones can be far off."}, "notes": ["The gradients are for atoms at rest. Vzz is the tensor's principal value of largest size. A coupling is the size of eQVzz/h, for the isotope's tabulated quadrupole moment Q (Stone, IAEA, INDC(NDS)-0833, 2021). A site's number counts its element's sites in the structure's order."], "caution": "Some of these results are doubtful; see the notes after them.", "structure": {"cell": {"a": 11.581, "c": 5.392}, "sites": [["Ca", "8h", 0.3401, 0.3401, 0], ["Ca", "8i", 0.3281, 0, 0], ["Mg", "2a", 0, 0, 0]], "relaxed_in": "r²SCAN", "starting_structure": "a calculated one from the Alexandria database"}, "values": {"sites": {"Ca1": {"Vzz_1e21_V_per_m2": 0.16, "asymmetry": 0.66, "isotope": "43Ca", "quadrupole_coupling_size_MHz": 0.162, "highest_NQR_line_MHz": 0.033}, "Ca2": {"Vzz_1e21_V_per_m2": 0.12, "asymmetry": 0.77, "isotope": "43Ca", "quadrupole_coupling_size_MHz": 0.117, "highest_NQR_line_MHz": 0.024}, "Mg": {"Vzz_1e21_V_per_m2": -0.08, "asymmetry": 0.0, "Vzz_axis": "along c", "isotope": "25Mg", "quadrupole_coupling_size_MHz": 0.384, "highest_NQR_line_MHz": 0.115}}}, "ground_state": {"method": "r²SCAN", "program": "dft", "energy_above_hull_meV_per_atom": 26, "magnetic_order": "none"}, "notes_on_the_results": {"notes": ["At Ca1 and Ca2, a coarser mesh of k-points may change the gradient by up to a quarter, or by 0.04 × 10²¹ V/m² where it is small."]}, "run_times": {"this_property": ["r²SCAN single point with electric field gradients, 2 runs (9 atoms): 8 s (648 k-points) and 12 s (1,029 k-points) on 16 vCPUs (AMD EPYC)."]}}